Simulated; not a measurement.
{"formula": "PrOs4Sb12", "space_group": "Im-3", "property": "Mössbauer parameters", "of": {"nucleus": "121Sb"}, "method": {"name": "r²SCAN", "program": "our DFT code", "known_error": "In our tests its isomer shifts missed 16 measured ones by 0.5 mm/s on average, and its quadrupole couplings missed 83 measured ones of various elements, three of them Sb's, by 10% in the median."}, "notes": ["The parameters are for atoms at rest. Velocities are for the γ ray of 37.13 keV. The coupling is eQVzz, for the ground level's tabulated quadrupole moment Q of −543 mb (Stone, IAEA, INDC(NDS)-0833, 2021).", "The isomer shift is against InSb, from the density at the nucleus by a straight line that is fitted to the measured shifts of 16 sites. In our tests that line put InSb itself at +0.47 mm/s, and not at zero. How well it ranks similar crystals hasn't been tested. Any hyperfine field from the 4f moments of Pr is left out.", "Spin–orbit coupling is left out, which can move the gradients at and beside Os and Sb. In our tests it moved some heavy elements' by next to nothing, and Bi's in Bi₂Se₃ by over half.", "The remaining notes are on the crystal's structure and ground state.", "Pr is calculated as trivalent, with its 4f electrons held in the core, so their moment and levels are left out. Its PAW file is pslibrary's, regenerated with an added f projector that was set by agreement with VASP.", "The ground state's values with spin–orbit coupling are our DFT code's without it, plus the changes that VASP finds in r²SCAN, since our DFT code can't add it with our PAW files that hold 4f electrons in the core."], "values": {"sites": {"Sb": {"isomer_shift_mm_per_s": 0.05, "quadrupole_coupling_mm_per_s": 8.82, "Vzz_1e21_V_per_m2": -20.1, "asymmetry": 0.47, "Vzz_axis": "along ⟨100⟩"}}}, "structure": {"cell": {"a": 9.365}, "sites": [["Pr", "2a", 0, 0, 0], ["Os", "8c", 0.25, 0.25, 0.25], ["Sb", "24g", 0, 0.1567, 0.34]], "relaxed_in": "r²SCAN", "starting_structure": "a calculated one from the Materials Project"}, "ground_state": {"method": "r²SCAN", "program": "our DFT code", "energy_above_hull_meV_per_atom": 0, "magnetic_order_without_4f_moments": "none"}, "notes_on_the_results": {"notes": ["By Löwdin's projections, Sb's valence shell holds 1.66 s and 3.29 p electrons, of which the p orbital along the axis of Vzz holds 1.19 electrons, and the two across it 1.05 each on average. These counts move charge from anions to cations, so they compare only between sites with like neighbours, and to about 0.03 electron. In our tests an imbalance of under 0.2 electron followed the gradient poorly. In a few test crystals an s electron was worth about −19 mm/s of shift, and a p electron +1.", "The remaining notes are on the crystal's structure and ground state.", "The ground state's Fermi level lies about 0.6 eV below a gap of about 0.4 eV, with 1 hole between them for every 17 atoms."]}, "run_times": {"this_property": ["Our DFT code, r²SCAN single point with electric field gradients (17 atoms, 8×8×8 k-mesh): 15 s on 16 vCPUs (AMD EPYC).", "Our DFT code, r²SCAN single point with electric field gradients (17 atoms, 6×6×6 k-mesh): 19 s on 4 vCPUs (AMD EPYC).", "Our DFT code, r²SCAN single point (17 atoms, 6×6×6 k-mesh): 35 s on 4 vCPUs (AMD EPYC).", "Together these used 7.6 vCPU-minutes."]}}